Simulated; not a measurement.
{"formula": "YAg3Te3", "space_group": "R-3", "property": "dielectric response", "method": {"name": "r²SCAN perturbation theory for the field, and r²SCAN+rVV10 finite displacements for the vibrations, at 0 K", "program": "dft", "known_error": "In our tests against measurements, in r²SCAN, electronic permittivities over 5, in transition metals' compounds, were typically 16% too high (12 crystals), and static ones under 20 in those compounds were 13% off (10, mostly measured at room temperature)."}, "notes": ["In our tests on crystals that have gaps under 1.5 eV and no Pb or Bi, the electronic permittivity was up to 40% off.", "The indices and the reflectance, at normal incidence, hold well below the gap and above the vibrations, and the polarisability is by Clausius and Mossotti's relation. A single permittivity is a mean over directions, and the single index and the reflectance follow from the mean electronic permittivity. The principal indices are listed lowest first, and the birefringence is their spread.", "Tensors have x along a and y in the plane of a and b, and a Born tensor is that of the atom at its site's listed position, with a row for each direction of the field.", "The listed frequencies are harmonic, at Γ and transverse, with each degenerate set given once. Stability away from Γ wasn't calculated.", "The values leave out spin–orbit coupling.", "The remaining notes are on the crystal's structure and ground state.", "r²SCAN+rVV10 puts Cu's and Ag's filled d levels too high, so such a compound's gap is typically 0.6 to 1.1 eV too narrow, and can close.", "With spin–orbit coupling a gap in r²SCAN+rVV10 is usually too narrow, so it needn't be nearer the real one than the gap without."], "caution": "Some of these results are doubtful; see the notes after them.", "values": {"static_permittivity": 17.0, "electronic_permittivity": 10.1, "ionic_permittivity": 6.92, "refractive_index": 3.18, "principal_refractive_indices": [3.101, 3.101, 3.337], "birefringence": 0.235, "reflectance_below_the_gap": 0.272, "electronic_polarisability_Å3_per_formula_unit": 34.1, "static_permittivity_tensor": [[16.8, 0, 0], [0, 16.8, 0], [0, 0, 17.5]], "electronic_permittivity_tensor": [[9.62, 0, 0], [0, 9.62, 0], [0, 0, 11.1]], "born_charges_e": [{"site": "Ag", "mean": 1.04, "tensor": [[1.06, 0.08, 0.05], [0.1, 0.97, 0.04], [0.07, -0.05, 1.1]]}, {"site": "Y", "mean": 4.42, "tensor": [[4.38, 0.01, 0], [-0.01, 4.38, 0], [0, 0, 4.51]]}, {"site": "Te", "mean": -2.52, "tensor": [[-2.76, -0.54, -0.21], [-0.55, -2.19, 0.47], [-0.51, 0.8, -2.6]]}], "infrared_active_frequencies_cm-1": [41, 51, 58, 64, 81, 102, 123, 130, 135, 135, 142, 149], "permittivity_that_each_adds": [0.03, 0.61, 0.0, 0.67, 0.07, 0.21, 0.6, 0.86, 0.81, 0.36, 2.02, 0.66], "other_optical_frequencies_cm-1": [33, 34, 52, 53, 61, 76, 90, 97, 118, 125, 135, 140, 143, 157], "highest_polar_longitudinal_frequency_cm-1": 173}, "structure": {"cell": {"a": 7.726, "c": 21.998}, "sites": [["Ag", "18f", 0.0058, 0.3626, 0.3693], ["Y", "6c", 0, 0, 0.1677], ["Te", "18f", 0.0007, 0.3187, 0.5734]], "relaxed_in": "r²SCAN+rVV10", "starting_structure": "a calculated one from the Open Quantum Materials Database"}, "ground_state": {"method": "r²SCAN+rVV10", "program": "dft", "energy_above_hull_meV_per_atom": 11, "magnetic_order": "none"}, "notes_on_the_results": {"notes": ["The least direct gap is only 1.38 eV in r²SCAN+rVV10, whose gaps are usually too narrow, so the electronic permittivity and the figures that grow with it may be too large. In our tests r²SCAN's ε∞ was 7% above measurement in GaAs, but 29% in Cu₂O, whose band edge has d states.", "Of the 6.92 that the ions add to the mean permittivity, 2.02 comes from the vibration at 142 cm⁻¹ (kinetic energy 53% Te and 42% Y), 0.86 from that at 130 cm⁻¹ (54% Te, 31% Ag and 14% Y) and 0.81 from that at 135 cm⁻¹ (47% Te, 42% Ag and 12% Y). The lowest vibration that adds 0.1 or more is at 51 cm⁻¹ (80% Ag and 16% Te), and adds 0.61. The polar vibrations' mean frequency, weighted by what each adds and taken over inverse squares, is 98 cm⁻¹.", "The lowest optical vibration's kinetic energy is 58% Ag and 39% Te, and the highest one's 55% Y and 43% Te.", "The structure's symmetry forbids piezoelectricity."]}, "run_times": {"this_property": ["r²SCAN+rVV10 finite-difference Γ-point phonons with their ground state (14 atoms, 4×4×4 k-mesh): 3.3 min on 16 vCPUs (Intel Xeon).", "r²SCAN DFPT permittivity and Born charges with their ground state (14 atoms, 4×4×4 k-mesh, further k-points of its own for the field's response): 1.8 min on 16 vCPUs (AMD EPYC).", "Together these used 81 vCPU-minutes."]}}